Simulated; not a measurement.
{"formula": "BaCa2As2", "space_group": "P-3m1", "property": "electronic permittivity and Born charges", "method": {"name": "HSE06 perturbation theory, with the ions held, on the structure from r²SCAN+rVV10", "program": "dft", "known_error": "In our tests of HSE06 on 19 crystals without moments, the electronic permittivity was typically 2% from the measured one, and at worst 35% too low."}, "notes": ["The indices and the reflectance, at normal incidence, hold well below the gap and above the vibrations, and the polarisability is by Clausius and Mossotti's relation. A single permittivity is a mean over directions, and the single index and the reflectance follow from the mean electronic permittivity. The principal indices are listed lowest first, and the birefringence is their spread.", "Tensors have x along a and y in the plane of a and b, and a Born tensor is that of the atom at its site's listed position, with a row for each direction of the field.", "The structure's stability wasn't tested in HSE06.", "The remaining notes are on the crystal's structure and ground state.", "The gap in r²SCAN+rVV10 is typically 20 to 30% too narrow, by our tests."], "values": {"electronic_permittivity": 6.35, "refractive_index": 2.52, "principal_refractive_indices": [2.501, 2.501, 2.557], "birefringence": 0.056, "reflectance_below_the_gap": 0.186, "electronic_polarisability_Å3_per_formula_unit": 24.9, "electronic_permittivity_tensor": [[6.26, 0, 0], [0, 6.26, 0], [0, 0, 6.54]], "born_charges_e": [{"site": "Ba", "mean": 2.47, "tensor": [[2.5, 0, 0], [0, 2.5, 0], [0, 0, 2.41]]}, {"site": "Ca", "mean": 1.8, "tensor": [[1.77, 0, 0], [0, 1.77, 0], [0, 0, 1.86]]}, {"site": "As", "mean": -3.04, "tensor": [[-3.03, 0, 0], [0, -3.03, 0], [0, 0, -3.07]]}]}, "structure": {"cell": {"a": 4.859, "c": 7.948}, "sites": [["Ba", "1a", 0, 0, 0], ["Ca", "2d", "1/3", "2/3", 0.3622], ["As", "2d", "1/3", "2/3", 0.7442]], "relaxed_in": "r²SCAN+rVV10", "starting_structure": "a calculated one, made by putting other elements into a structure from the Materials Project or the Crystallography Open Database and relaxing it with the learned potential PET-OMat"}, "ground_state": {"method": "r²SCAN+rVV10", "program": "dft", "energy_above_hull_meV_per_atom": 0, "magnetic_order": "none"}, "run_times": {"this_property": ["HSE06 single point (5 atoms, 36 k-points): 8 s on 16 vCPUs (AMD EPYC).", "HSE06 DFPT permittivity and Born charges with their ground state (5 atoms, 36 k-points, further k-points of its own for the field's response): 61 s on 16 vCPUs (AMD EPYC).", "Together these used 18 vCPU-minutes."]}}